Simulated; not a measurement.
{"property": "capture of carriers at a defect's level", "host": "4H-SiC", "formula": "SiC", "space_group": "P6_3mc", "defect": "In on a site of Si", "symbol": "In_Si", "level": "(0/-1)", "lies_on": "the hexagonal site of Si", "series": ["Capture at the levels of In_Si in 4H-SiC", "Capture at the (0/-1) level of In_Si in 4H-SiC, alone and with a neighbouring defect", "Capture at the (0/-1) level of defects on a site of Si in 4H-SiC", "Capture at the (0/-1) level of In on a group-IV site, in several hosts"], "method": "Every value is calculated by DFT, and not measured, in our plane-wave PAW DFT code. Each is under its method's name: the screened hybrid HSE06; DD-r²SCAN, which is r²SCAN with a share of 1/ε∞ = 0.151 of unscreened exact exchange; the middle-range hybrid HISS; or plain r²SCAN, whose gap is too narrow. The cell has 160 sites, on r²SCAN's lattice, with a shifted 2×2×2 k-mesh and smooth cutoffs centred on 390 eV (HSE06, DD-r²SCAN, HISS and r²SCAN). Each charge's start came from a search of many sites, shapes and spins in r²SCAN and HSE06. HSE06 relaxed those starts. To find two states that a downhill path joins, one charge's structure is then given the other charge and relaxed. Each method relaxed both states at those spins, and followed each along the line through the minima, with closed shells kept unpolarised. Lower electronic states were searched for at both minima's structures, and not at the other points. The points take a looser SCF tolerance than the default, which moved a test's energy by under 0.2 meV. Where the carrier leaves its orbital on the defect, the difference of the two curves is extended as a straight line. Levels have Kumagai and Oba's correction (Phys. Rev. B 89, 195205), and count from that method's own band edges. The ions beyond the cell are added, as a second vibration that a point charge displaces, to the relaxation energies, Huang–Rhys factors, light, barriers and cross-sections. Cross-sections follow Alkauskas, Yan and Van de Walle (Phys. Rev. B 90, 075202), on each method's anharmonic curves. All take HSE06's electron–phonon coupling with the bands within 26 meV of the edge, uncorrected for the cell's charge, and a point charge's Sommerfeld factor at HSE06's harmonic mean mass. That analysis is by our own code. There is no spin–orbit coupling, dispersion term, vibrational entropy or narrowing of the gap by vibrations.", "lab_check": {"result": "This kind missed most of the marks that were set before it was compared with measurements. Only its levels passed. The figures are HSE06's, mostly for Si, Ge and GaN, and no gate oxide or silicon nitride was checked.", "levels": "Passed in HSE06 and DD-r²SCAN, and missed in the other two. 55 of 57 were found, and missed by 0.13 eV on average (10% of the gap), and by up to 0.67. DD-r²SCAN's missed by 0.13, HISS's by 0.18 and r²SCAN's by 0.28. Differences within a host missed by 0.14 eV, which is 90% of their mean size, though those over 0.2 eV had the right sign in 93% of pairs. The only three in oxides (Ga₂O₃ and ZnO) were all about 0.4 eV too shallow (34 to 71% of their depth). HSE06's gaps of GaN and AlN are 8% too narrow, and the other hybrids' 5 to 16% too wide. Oxides' gaps may be further off.", "relaxation_energies": "Missed. 20 were too large by 0.17 eV on average (53% of the measured mean), as an offset and not a factor, and the other hybrids' were larger still. In GaN about 0.07 eV of that comes from how the measured ones are defined. Changes within a host were good to 28%, and those over 0.1 eV had the right sign in 96% of pairs. Ten phonon energies were 37% too low, largely as they leave out the ions beyond the cell.", "light": "Missed. All 16 energies were too low, by 0.45 eV on average (17%; DD-r²SCAN's missed by 12% and HISS's by 11%) and by up to 1.3 in ZnO, though changes over 0.2 eV within a host all had the right sign. Ten widths in GaN were within 11% on average, but their order was unreliable.", "cross_sections": "Missed badly. 30 of 44 got a value. The 16 that release under three times their relaxation energy were off by a median factor of 10, and by up to 10⁵. The other 14 were off by a median factor of about 6,000, and by up to 10¹⁰ or more, nearly all too low, as were all 7 at attractive centres.", "barriers": "Missed. The cross-sections' own had a value for only 11, which missed by 0.02 eV on average, or as much as their size. Of the 16 classical barriers on the curves, 8 were under 0.1 eV, and the rest were 0.12 to 2.3 eV. So a high barrier or a small cross-section here doesn't show that the real capture is slow."}, "known_error": "A random sample, of 69 levels of 25 defects, was repeated in HSE06 in a cell about twice as large, at one k-point. In gaps over 2 eV the levels moved by 0.3% of the gap on average, the relaxation energies by 1.5% of their mean and the barriers by 5% of theirs. In narrower gaps those were 1.3%, 7% and 27%, the last mostly in a few cases. Cross-sections typically moved under twofold, but at worst by over 10⁵ (in Ge). By the later, fuller set of those repeats, about one in nine distances between the minima, and one in seven Huang–Rhys factors, moved by 10% or more. Searching 26 crossings in all coordinates changed their barriers by about 20% of their mean, and lowered 5 by over 0.1 eV. In a small cell, VASP's HSE06 repeated 172 sums of the two relaxation energies to 0.3% of their mean in the wider gaps, and to 0.5% in the narrower. In one more it ended in another electronic state, and was 55% higher. A barrier that rests on an extended curve is rough. Searching 47 defects again, with three times the random moves, found a state that was over 0.1 eV lower at 5 of their 154 stable charges (3%), all in oxides.", "definitions": "Q is the mass-weighted distance along the straight line from the higher charge's minimum (x = 0) to the lower's (x = 1). A charge's relaxation energy is its energy at the other's structure above its own minimum. Its phonon energy is from the cell's curvature along Q about that minimum, and its Huang–Rhys factor counts the phonons in its relaxation. A barrier on the curves is the least classical energy at which the two states meet, with the carrier at its band's edge. Tunnelling or a crossing off the line can make a real activation energy far lower, and a repulsive centre's field adds to it. Marcus's is (released − λ)²/4λ, for the mean relaxation energy λ, where the two are within twofold. A capture is inverted if it releases more than the final charge's relaxation energy. Light's energies are vertical ones, between the level and that band's edge. They're given where they lie in the gap and both charges keep the carrier on the defect, and don't show that it glows. A width is at half height, for a Gaussian. It takes one vibration along the line for all those in the cell, and so is narrower than they would give wherever soft and stiff ones both take part. A cross-section is for direct capture by many phonons alone, into one final structure, and is the coefficient over √(3kT/m), with the density-of-states mass. It leaves out capture through excited or hydrogen-like states, other vibrations, Auger capture and light, so a real one can be far larger. The carrier is taken to be in its band, though many oxides trap holes by themselves. A host's atom between the sites, with an empty site beside it, has sometimes just swung aside by about 1 Å, with its bonds whole. A small v is a vacancy.", "band_gap_eV": {"HSE06": 3.14, "DD-r²SCAN": 3.5, "HISS": 3.68, "r²SCAN": 2.61}, "level_above_valence_band_eV": {"HSE06": 0.39, "DD-r²SCAN": 0.54, "HISS": 0.57, "r²SCAN": 0.22}, "distance_between_the_minima_u½Å": {"HSE06": 0.71, "DD-r²SCAN": 0.74, "HISS": 0.91, "r²SCAN": 0.33}, "longest_move_of_an_atom_Å": {"HSE06": 0.06, "DD-r²SCAN": 0.06, "HISS": 0.07, "r²SCAN": 0.02}, "part_of_each_relaxation_energy_from_ions_beyond_the_cell_eV": 0.09, "states": [{"charge": 0, "net_spin_μB": 1, "structure_in_HSE06": "One In lies on a 4-fold site of Si, with 4 C at 2.11 to 2.21 Å.", "relaxation_is_a_rough_one_from_an_extended_curve_in": "r²SCAN", "relaxation_energy_eV": {"HSE06": 0.23, "DD-r²SCAN": 0.26, "HISS": 0.34, "r²SCAN": 0.13}, "phonon_energy_meV": {"HSE06": 53, "DD-r²SCAN": 53, "HISS": 52, "r²SCAN": 58}, "Huang_Rhys_factor": {"HSE06": 3.5, "DD-r²SCAN": 3.9, "HISS": 5.7, "r²SCAN": 1.5}}, {"charge": -1, "net_spin_μB": 0, "structure_in_HSE06": "One In lies on a 4-fold site of Si, with 4 C at 2.12 to 2.13 Å.", "relaxation_energy_eV": {"HSE06": 0.31, "DD-r²SCAN": 0.33, "HISS": 0.43, "r²SCAN": 0.15}, "phonon_energy_meV": {"HSE06": 62, "DD-r²SCAN": 62, "HISS": 60, "r²SCAN": 69}, "Huang_Rhys_factor": {"HSE06": 4.3, "DD-r²SCAN": 4.6, "HISS": 6.4, "r²SCAN": 1.6}}], "electron_capture": {"reaction": "In_Si(0) + e⁻ → In_Si(-1)", "centre": "neutral", "energy_released_eV": {"HSE06": 2.75, "DD-r²SCAN": 2.96, "HISS": 3.11, "r²SCAN": 2.38}, "barrier_on_the_curves_eV": {"HSE06": "over 2.5", "DD-r²SCAN": "over 2.5", "HISS": "over 2.5", "r²SCAN": "over 2.5"}, "Marcus's_barrier_eV": {"HSE06": "over 2.5", "DD-r²SCAN": "over 2.5", "HISS": "over 2.5", "r²SCAN": "over 2.5"}, "emitted_light_eV": {"HSE06": 2.44, "DD-r²SCAN": 2.63, "HISS": 2.69, "r²SCAN": 2.23}, "its_width_at_0_K_eV": {"HSE06": 0.38, "DD-r²SCAN": 0.39, "HISS": 0.42, "r²SCAN": 0.3}, "absorbed_light_that_frees_the_carrier_eV": {"HSE06": 2.98, "DD-r²SCAN": 3.21, "HISS": 3.46}, "doubts_on_the_cross_section": "In HSE06 the capture releases over three times its relaxation energy, where one vibration gives far too little, and other routes usually take over.", "direct_multiphonon_cross_section_at_300_K_cm²": {"HSE06": "under 1e-24", "DD-r²SCAN": "under 1e-24", "HISS": "under 1e-24", "r²SCAN": "under 1e-24"}, "in_HSE06": {"coupling_eV_per_u½Å": 0.0054, "coupling_taken_at": "In_Si(-1)", "Sommerfeld_factor_at_300_K": 1.0}}, "hole_capture": {"reaction": "In_Si(-1) + h⁺ → In_Si(0)", "centre": "attractive", "energy_released_eV": {"HSE06": 0.39, "DD-r²SCAN": 0.54, "HISS": 0.57, "r²SCAN": 0.22}, "barrier_rests_on_an_extended_curve_in": "HSE06, DD-r²SCAN, HISS and r²SCAN", "barrier_on_the_curves_eV": {"HSE06": 0.04, "HISS": 0.05, "r²SCAN": 0.02}, "Marcus's_barrier_eV": {"HSE06": 0.01, "DD-r²SCAN": 0.05, "HISS": 0.02, "r²SCAN": 0.01}, "emitted_light_eV": {"HSE06": 0.16, "DD-r²SCAN": 0.29, "HISS": 0.22}, "absorbed_light_that_frees_the_carrier_eV": {"HSE06": 0.7, "DD-r²SCAN": 0.88, "HISS": 0.99, "r²SCAN": 0.37}, "doubts_on_the_cross_section": "A value over 2.6e-14 cm² passes what s-wave scattering allows at 300 K, so it only shows that the capture is very fast.", "direct_multiphonon_cross_section_at_300_K_cm²": {"HSE06": 4.5e-13, "DD-r²SCAN": 1.8e-13, "HISS": 5.3e-13, "r²SCAN": 2e-13}, "its_range_among_the_hybrids_in_decades": 0.5, "in_HSE06": {"coupling_eV_per_u½Å": 0.15, "coupling_taken_at": "In_Si(0)", "Sommerfeld_factor_at_300_K": 13.0, "coefficient_at_300_K_cm³_per_s": 4.1e-06, "cross_section_cm²": {"150 K": 8.6e-13, "450 K": 3.2e-13}, "its_activation_energy_near_300_K_eV": -0.02}}, "agreement_between_methods": {"the_level_lies": {"in the gap's lower half": "HSE06, DD-r²SCAN, HISS and r²SCAN"}, "the_lower_barrier_on_the_curves_is": {"the hole's": "HSE06, DD-r²SCAN, HISS and r²SCAN"}, "the_electron's_capture_is": {"inverted": "HSE06, DD-r²SCAN, HISS and r²SCAN"}, "the_hole's_capture_is": {"inverted": "HSE06, DD-r²SCAN, HISS and r²SCAN"}, "range_of_λ_among_the_hybrids_as_percent_of_its_mean": 35}, "atoms_in_HSE06": {"orbital_that_takes_the_carrier": "By Löwdin's projections at x = 0.5 and one k-point, which can make like atoms differ, it has 29% on C4 (mostly p), 9% on In1 (mostly p), 6% on C3 (mostly p), 6% on C6 (mostly p), 5% on C1 (mostly p) and 5% on C7 (mostly p), and 13% on the half of the atoms that is furthest from the defect.", "bonds_and_near_distances_that_change_most_Å_from_0_to_-1": ["C4–In1 2.212 → 2.120", "Si3–C4 1.859 → 1.828", "Si4–C4 1.859 → 1.829", "Si5–C4 1.862 → 1.834", "Si1–C3 1.853 → 1.828", "C1–Si2 1.853 → 1.830"], "columns": "atom | place at x = 0, in Å from the defect's middle | move to x = 1, in Å | moments at x = 0 and 1, in μB | Bader charges likewise", "nearest_atoms": ["In1 | 0.00 0.00 0.00 | 0.00 0.03 -0.01 | 0.09 0.00 | 1.23 1.22", "C1 | -1.73 -0.94 -0.74 | 0.00 -0.02 0.01 | 0.04 0.00 | -2.59 -2.65", "C2 | 0.00 0.05 2.11 | 0.00 -0.01 0.01 | 0.03 0.00 | -2.60 -2.65", "C3 | 1.74 -0.94 -0.74 | -0.01 -0.02 0.01 | 0.05 0.00 | -2.58 -2.65", "C4 | 0.00 2.08 -0.75 | 0.00 -0.05 0.02 | 0.31 0.00 | -2.37 -2.65", "Si1 | 1.57 -2.64 -0.03 | 0.00 0.00 -0.01 | 0.01 0.00 | 2.85 2.87", "Si2 | -1.57 -2.65 -0.03 | 0.00 0.00 0.00 | 0.01 0.00 | 2.86 2.87", "Si3 | -1.57 2.73 -0.01 | 0.04 0.01 -0.03 | 0.03 0.00 | 2.85 2.87", "Si4 | 1.58 2.73 -0.01 | -0.04 0.00 -0.02 | 0.03 0.00 | 2.85 2.87", "Si5 | 0.00 1.83 -2.60 | 0.00 0.02 0.04 | 0.03 0.00 | 2.87 2.88", "C5 | 3.10 -3.54 -0.65 | 0.00 -0.01 0.00 | 0.03 0.00 | -2.85 -2.88", "C6 | -1.54 4.50 -0.65 | -0.01 0.01 0.00 | 0.06 0.00 | -2.82 -2.88", "C7 | 1.55 4.51 -0.65 | 0.01 0.01 0.00 | 0.05 0.00 | -2.83 -2.87"]}, "curves_in_HSE06": {"columns": "x | Q in u½Å | the cell's energy in eV above its own minimum, of In_Si(0) | of In_Si(-1). Brackets mark a point that the curve leaves out, as one charge's electrons are changing their state there or before it, and a dash one that wasn't obtained.", "points": ["-3.89 | -2.74 | 2.591 | 4.654", "-2.84 | -2.01 | 1.396 | 2.983", "-1.87 | -1.32 | 0.603 | 1.716", "-0.93 | -0.66 | 0.148 | 0.800", "0.00 | 0.00 | 0.000 | 0.222", "0.25 | 0.18 | 0.010 | 0.126", "0.50 | 0.35 | 0.040 | 0.056", "0.75 | 0.53 | 0.087 | 0.014", "1.00 | 0.71 | 0.146 | 0.000", "1.79 | 1.26 | (0.335) | 0.146", "2.59 | 1.83 | – | 0.612", "3.37 | 2.38 | – | 1.414", "4.17 | 2.95 | – | 2.618"]}, "host_crystal": {"primitive_cell_Å": ["3.0779 0.0000 0.0000", "-1.5390 2.6655 0.0000", "0.0000 0.0000 10.0772"], "supercell_matrix": [[0, 4, 0], [2, -1, -1], [-5, -2, 0]], "nearest_image_Å": 12.3, "means_over_directions_in_r²SCAN": {"optical_permittivity": 6.64, "static_permittivity": 10.0, "mean_longitudinal_optical_phonon_meV": 121}, "masses_of_one_band_and_valley_in_HSE06": {"electron": {"density_of_states": 0.35, "harmonic_mean": 0.34}, "hole": {"density_of_states": 1.6, "harmonic_mean": 0.68}}}, "run_times": ["HSE06 relaxation and search for lower electronic states in our DFT code, 3 runs (160 atoms): 17 to 22 s each on one H200.", "HSE06 in our DFT code: both charges' relaxations, the points of both curves, and the searches for lower electronic states (160 atoms): 138 s on one H200.", "HSE06 relaxation of the perfect supercell, and band edges in the primitive cell, in our DFT code (160 atoms): 12 s on one H200.", "HSE06 electron–phonon couplings with the band edges in our DFT code (160 atoms): 85 s on one H200.", "DD-r²SCAN in our DFT code: both charges' relaxations, the points of both curves, and the searches for lower electronic states (160 atoms): 180 s on one H200.", "DD-r²SCAN relaxation of the perfect supercell, and band edges in the primitive cell, in our DFT code (160 atoms): 15 s on one H100.", "HISS in our DFT code: both charges' relaxations, the points of both curves, and the searches for lower electronic states (160 atoms): 208 s on one H200.", "HISS relaxation of the perfect supercell, and band edges in the primitive cell, in our DFT code (160 atoms): 33 s on one H200.", "r²SCAN in our DFT code: both charges' relaxations, the points of both curves, and the searches for lower electronic states (160 atoms): 523 s on 32 vCPUs (Intel Xeon).", "r²SCAN relaxation of the perfect supercell, and band edges in the primitive cell, in our DFT code (160 atoms): 17 s on 32 vCPUs (AMD EPYC)."]}